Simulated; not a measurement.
{"formula": "Mg2NiIn", "space_group": "P4/mmm", "property": "orbital make-up of the electronic states", "method": {"name": "r²SCAN, with Löwdin's projections of the states", "program": "our DFT code", "known_error": "In our tests on 61 crystals, our DFT code and VASP agreed within 0.05 eV on a centre and 1 point on a share nine times in ten, but another choice of orbitals often changes a share by 10 to 60% of itself, and typically moves a centre by 0.1 eV, or by 0.3 for an early metal's d and 0.7 for a metal's p."}, "notes": ["Our DFT code projects the states on free atoms' orbitals, made orthogonal by Löwdin's method, and our own script averages over energy, so counts and shares are approximate.", "A shell's centre is the mean energy of the middle 80% of its filled states, over all its element's atoms, and its marks are the means around their 10% and 90% points. Its count includes its share of the bonds, so a formally empty shell has one too.", "Energies are from the Fermi level, and states are counted down to −12 eV, or −17 for In 5s and In 5p. A shell may have gaps between its marks, so its centre is a mean and needn't be a level. Weight in a distant band can pull a mark far out, and the centre too.", "Densities of states are of both spins, and are converged to about 5%, except beside narrow peaks and in dips. Those at the Fermi level are averaged over about 0.1 eV, so beside a steep edge they take in its tail.", "The rest of the states lies in shells that aren't named, such as most elements' outer s, or in no orbital, as between the atoms. Most metals' empty p shells aren't projected on, so their neighbours' counts and shares take in part of that weight.", "These states are calculated without spin–orbit coupling, which would split In 5p."], "values": {"filled_shells": {"Ni 3d": {"electrons_per_atom": 9.1, "centre_eV": -1.65, "lower_mark_eV": -2.5, "upper_mark_eV": -1.0}, "In 5s": {"electrons_per_atom": 1.4, "centre_eV": -5.6, "lower_mark_eV": -8.8, "upper_mark_eV": -1.6}, "In 5p": {"electrons_per_atom": 2.8, "centre_eV": -3.17, "lower_mark_eV": -7.1, "upper_mark_eV": -0.6}}, "states_at_the_fermi_level_per_eV_per_atom": 0.36, "mean_states_per_eV_per_atom_in_ranges_from_the_fermi_level": {"−1.5 to 0 eV": 0.94, "−0.3 to 0 eV": 0.37, "0 to 0.3 eV": 0.36, "0 to 1.5 eV": 0.35}, "shares_at_the_fermi_level_percent": {"Ni 3d": 34, "In 5p": 28, "In 5s": 6, "the rest": 33}, "states_at_the_fermi_level_per_eV_per_atom_of_its_element": {"Ni 3d": 0.49, "In 5s": 0.081, "In 5p": 0.4}}, "structure": {"cell": {"a": 3.078, "c": 7.58}, "sites": [["Mg", "2g", 0, 0, 0.1969], ["Ni", "1c", 0.5, 0.5, 0], ["In", "1d", 0.5, 0.5, 0.5]], "relaxed_in": "r²SCAN", "starting_structure": "a calculated one from the Alexandria database"}, "ground_state": {"method": "r²SCAN", "program": "our DFT code", "energy_above_hull_meV_per_atom": 54, "magnetic_order": "none"}, "notes_on_the_results": {"notes": ["Within 1.5 eV of the Fermi level the density of states, per eV and atom and averaged over about 0.1 eV, is highest (2.44) at −1.40 eV. It stays above half of that from −2.23 to −1.12 eV, which reaches beyond those 1.5 eV. Within 1.5 eV of the Fermi level it is lowest (0.32) at +1.00 eV.", "The remaining notes are on the crystal's structure and ground state.", "Another structure of this formula, one from OQMD in space group P6_3/mmc, lies 51 meV per atom below the crystal."]}, "run_times": {"this_property": ["Our DFT code, r²SCAN single point with density of states (4 atoms, 720 k-points, 3,969-point k-mesh for the density of states): 13 s on 4 vCPUs (AMD EPYC)."]}}